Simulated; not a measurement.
{"series": "on hydroxylated monoclinic HfO₂(001), with 7.6 bridging OH per nm²: MCl₄ binds at O–H and loses Cl as HCl", "what_changes": "the central atom M", "about": "These values are gathered from the members' own records, and the series may have further members that aren't given here. A pair of members is compared in the methods that have both. The methods disagree on it if two put it in opposite orders, each by more than any stated margin, and it's otherwise too close to tell if one is within that margin. Signs are counted likewise. A percentage is null where the mean size is within the margin. Agreement between methods doesn't show that they're right.", "quantities": [{"quantity": "the barrier from the lowest earlier minimum on the surface to the saddle, in eV", "methods_and_checks": ["Plane-wave PAW DFT on slabs in VASP 6.6.1, with no zero-point terms. A learned potential proposed the structures, r²SCAN+rVV10 converged them, and any other method is a single point on those. This sort of step missed our check against measurements. Against 4 measured apparent activation energies, of silanes with silica's OH and of water with Al–CH₃, with zero-point terms added, r²SCAN+rVV10 was off by 0.27 eV on average (31% of their mean size), and too low in 2. On the same structures the error was 0.26 eV (30%) in HSE06-D3(BJ), 0.28 eV (33%) in rev-vdW-DF2, 0.48 eV (56%) in RPBE. Of 5 differences over 0.3 eV between those cases, r²SCAN+rVV10 had the right sign in 3, and was off by 0.45 eV (55%) on average. One reference was measured in supercritical CO₂, and one is our slope through two measured rates. No barrier of a metal precursor, or on a nitride, was checked. As a rough test of energies, one molecule's ligand exchanges in r²SCAN+rVV10 released this share of a whole cycle's measured heat, which includes the film's condensation: 72% for Al₂O₃. These checks, and any counts of repeated searches, are from calculations in our DFT code, another code. On our DFT code's structures for 81 cases, VASP's barriers and energies differed from that code's by a mean 0.016 eV in r²SCAN+rVV10 (1.4% of their mean size), by 0.009 eV or less in HSE06-D3(BJ) and RPBE (under 1%), and by 0.031 eV in rev-vdW-DF2 (3%). In the 38 quickest of 64 cases that were repeated whole, r²SCAN+rVV10's values differed by a median 0.013 eV (1%). But three of those searches ended with another path or site, and had values up to fourfold, or 1.5 eV, apart. RPBE has no dispersion term, so can put a state that dispersion binds, as it does a large adsorbed molecule, far too high. The methods' agreement is therefore also counted without it."], "members": [{"member": "Si", "note": "Its own record lists a doubt. Its saddle is very loose, or another motion's.", "r²SCAN+rVV10": 1.56, "HSE06-D3(BJ)": 1.57, "rev-vdW-DF2": 1.39, "RPBE": 1.29}, {"member": "Ti", "note": "Its own record lists a doubt.", "r²SCAN+rVV10": 1.61, "HSE06-D3(BJ)": 1.59, "rev-vdW-DF2": 1.39, "RPBE": 0.74}, {"member": "Zr", "note": "Its value was withheld."}], "agreement": {"margin": 0.03, "all methods but RPBE": {"on_each_member's_sign": {"agree": 2, "disagree": 0}, "on_each_pair's_order": {"agree": 0, "disagree": 0, "too_close_to_tell": 1}}, "all methods": {"on_each_member's_sign": {"agree": 2, "disagree": 0}, "on_each_pair's_order": {"agree": 0, "disagree": 1}}, "HSE06-D3(BJ) against r²SCAN+rVV10": {"on_each_member's_sign": {"agree": 2, "disagree": 0}, "on_each_pair's_order": {"agree": 0, "disagree": 0, "too_close_to_tell": 1}, "mean_difference": -0.005, "mean_absolute_difference_as_percent_of_the_mean_size": 0.9, "mean_absolute_difference_in_changes_between_members_as_percent_of_their_mean_size": 60.0}, "rev-vdW-DF2 against r²SCAN+rVV10": {"on_each_member's_sign": {"agree": 2, "disagree": 0}, "on_each_pair's_order": {"agree": 0, "disagree": 0, "too_close_to_tell": 1}, "mean_difference": -0.195, "mean_absolute_difference_as_percent_of_the_mean_size": 12.3, "mean_absolute_difference_in_changes_between_members_as_percent_of_their_mean_size": 100.0}, "RPBE against r²SCAN+rVV10": {"on_each_member's_sign": {"agree": 2, "disagree": 0}, "on_each_pair's_order": {"agree": 0, "disagree": 1}, "mean_difference": -0.57, "mean_absolute_difference_as_percent_of_the_mean_size": 36.0, "mean_absolute_difference_in_changes_between_members_as_percent_of_their_mean_size": 1200.0}}}, {"quantity": "the largest rise on the whole way from the reactants to the products, any desorption included, in eV", "methods_and_checks": ["Plane-wave PAW DFT on slabs in VASP 6.6.1, with no zero-point terms. A learned potential proposed the structures, r²SCAN+rVV10 converged them, and any other method is a single point on those. This sort of step missed our check against measurements. Against 4 measured apparent activation energies, of silanes with silica's OH and of water with Al–CH₃, with zero-point terms added, r²SCAN+rVV10 was off by 0.27 eV on average (31% of their mean size), and too low in 2. On the same structures the error was 0.26 eV (30%) in HSE06-D3(BJ), 0.28 eV (33%) in rev-vdW-DF2, 0.48 eV (56%) in RPBE. Of 5 differences over 0.3 eV between those cases, r²SCAN+rVV10 had the right sign in 3, and was off by 0.45 eV (55%) on average. One reference was measured in supercritical CO₂, and one is our slope through two measured rates. No barrier of a metal precursor, or on a nitride, was checked. As a rough test of energies, one molecule's ligand exchanges in r²SCAN+rVV10 released this share of a whole cycle's measured heat, which includes the film's condensation: 72% for Al₂O₃. These checks, and any counts of repeated searches, are from calculations in our DFT code, another code. On our DFT code's structures for 81 cases, VASP's barriers and energies differed from that code's by a mean 0.016 eV in r²SCAN+rVV10 (1.4% of their mean size), by 0.009 eV or less in HSE06-D3(BJ) and RPBE (under 1%), and by 0.031 eV in rev-vdW-DF2 (3%). In the 38 quickest of 64 cases that were repeated whole, r²SCAN+rVV10's values differed by a median 0.013 eV (1%). But three of those searches ended with another path or site, and had values up to fourfold, or 1.5 eV, apart. RPBE has no dispersion term, so can put a state that dispersion binds, as it does a large adsorbed molecule, far too high. The methods' agreement is therefore also counted without it."], "members": [{"member": "Si", "note": "Its own record lists a doubt. Its saddle is very loose, or another motion's.", "r²SCAN+rVV10": 1.56, "HSE06-D3(BJ)": 1.57, "rev-vdW-DF2": 1.39, "RPBE": 1.54}, {"member": "Ti", "note": "Its own record lists a doubt.", "r²SCAN+rVV10": 1.61, "HSE06-D3(BJ)": 1.59, "rev-vdW-DF2": 1.39, "RPBE": 0.74}, {"member": "Zr", "note": "Its own record lists a doubt.", "r²SCAN+rVV10": 1.37, "HSE06-D3(BJ)": 1.35, "rev-vdW-DF2": 1.21, "RPBE": 1.09}], "agreement": {"margin": 0.03, "all methods but RPBE": {"on_each_member's_sign": {"agree": 3, "disagree": 0}, "on_each_pair's_order": {"agree": 2, "disagree": 0, "too_close_to_tell": 1}}, "all methods": {"on_each_member's_sign": {"agree": 3, "disagree": 0}, "on_each_pair's_order": {"agree": 1, "disagree": 2}}, "HSE06-D3(BJ) against r²SCAN+rVV10": {"on_each_member's_sign": {"agree": 3, "disagree": 0}, "on_each_pair's_order": {"agree": 2, "disagree": 0, "too_close_to_tell": 1}, "mean_difference": -0.01, "mean_absolute_difference_as_percent_of_the_mean_size": 1.1, "mean_absolute_difference_in_changes_between_members_as_percent_of_their_mean_size": 12.5}, "rev-vdW-DF2 against r²SCAN+rVV10": {"on_each_member's_sign": {"agree": 3, "disagree": 0}, "on_each_pair's_order": {"agree": 2, "disagree": 0, "too_close_to_tell": 1}, "mean_difference": -0.183, "mean_absolute_difference_as_percent_of_the_mean_size": 12.1, "mean_absolute_difference_in_changes_between_members_as_percent_of_their_mean_size": 25.0}, "RPBE against r²SCAN+rVV10": {"on_each_member's_sign": {"agree": 3, "disagree": 0}, "on_each_pair's_order": {"agree": 1, "disagree": 2}, "mean_difference": -0.39, "mean_absolute_difference_as_percent_of_the_mean_size": 25.8, "mean_absolute_difference_in_changes_between_members_as_percent_of_their_mean_size": 354.2}}}, {"quantity": "the saddle's energy from the gas, in eV", "methods_and_checks": ["Plane-wave PAW DFT on slabs in VASP 6.6.1, with no zero-point terms. A learned potential proposed the structures, r²SCAN+rVV10 converged them, and any other method is a single point on those. This sort of step missed our check against measurements. Against 4 measured apparent activation energies, of silanes with silica's OH and of water with Al–CH₃, with zero-point terms added, r²SCAN+rVV10 was off by 0.27 eV on average (31% of their mean size), and too low in 2. On the same structures the error was 0.26 eV (30%) in HSE06-D3(BJ), 0.28 eV (33%) in rev-vdW-DF2, 0.48 eV (56%) in RPBE. Of 5 differences over 0.3 eV between those cases, r²SCAN+rVV10 had the right sign in 3, and was off by 0.45 eV (55%) on average. One reference was measured in supercritical CO₂, and one is our slope through two measured rates. No barrier of a metal precursor, or on a nitride, was checked. As a rough test of energies, one molecule's ligand exchanges in r²SCAN+rVV10 released this share of a whole cycle's measured heat, which includes the film's condensation: 72% for Al₂O₃. These checks, and any counts of repeated searches, are from calculations in our DFT code, another code. On our DFT code's structures for 81 cases, VASP's barriers and energies differed from that code's by a mean 0.016 eV in r²SCAN+rVV10 (1.4% of their mean size), by 0.009 eV or less in HSE06-D3(BJ) and RPBE (under 1%), and by 0.031 eV in rev-vdW-DF2 (3%). In the 38 quickest of 64 cases that were repeated whole, r²SCAN+rVV10's values differed by a median 0.013 eV (1%). But three of those searches ended with another path or site, and had values up to fourfold, or 1.5 eV, apart. RPBE has no dispersion term, so can put a state that dispersion binds, as it does a large adsorbed molecule, far too high. The methods' agreement is therefore also counted without it."], "members": [{"member": "Si", "note": "Its own record lists a doubt. Its saddle is very loose, or another motion's.", "r²SCAN+rVV10": -0.15, "HSE06-D3(BJ)": -0.29, "rev-vdW-DF2": -0.06, "RPBE": 1.54}, {"member": "Ti", "note": "Its own record lists a doubt.", "r²SCAN+rVV10": -0.59, "HSE06-D3(BJ)": -0.83, "rev-vdW-DF2": -0.42, "RPBE": 0.69}, {"member": "Zr", "note": "Its value was withheld."}], "agreement": {"margin": 0.03, "all methods but RPBE": {"on_each_member's_sign": {"agree": 2, "disagree": 0}, "on_each_pair's_order": {"agree": 1, "disagree": 0}}, "all methods": {"on_each_member's_sign": {"agree": 0, "disagree": 2}, "on_each_pair's_order": {"agree": 1, "disagree": 0}}, "HSE06-D3(BJ) against r²SCAN+rVV10": {"on_each_member's_sign": {"agree": 2, "disagree": 0}, "on_each_pair's_order": {"agree": 1, "disagree": 0}, "mean_difference": -0.19, "mean_absolute_difference_as_percent_of_the_mean_size": 51.4, "mean_absolute_difference_in_changes_between_members_as_percent_of_their_mean_size": 22.7}, "rev-vdW-DF2 against r²SCAN+rVV10": {"on_each_member's_sign": {"agree": 2, "disagree": 0}, "on_each_pair's_order": {"agree": 1, "disagree": 0}, "mean_difference": 0.13, "mean_absolute_difference_as_percent_of_the_mean_size": 35.1, "mean_absolute_difference_in_changes_between_members_as_percent_of_their_mean_size": 18.2}, "RPBE against r²SCAN+rVV10": {"on_each_member's_sign": {"agree": 0, "disagree": 2}, "on_each_pair's_order": {"agree": 1, "disagree": 0}, "mean_difference": 1.48, "mean_absolute_difference_as_percent_of_the_mean_size": 401.4, "mean_absolute_difference_in_changes_between_members_as_percent_of_their_mean_size": 93.2}}}, {"quantity": "the adsorption energy, in eV", "methods_and_checks": ["Plane-wave PAW DFT on slabs in VASP 6.6.1, with no zero-point terms. A learned potential proposed the structures, r²SCAN+rVV10 converged them, and any other method is a single point on those. This sort of step missed our check against measurements. Against 4 measured apparent activation energies, of silanes with silica's OH and of water with Al–CH₃, with zero-point terms added, r²SCAN+rVV10 was off by 0.27 eV on average (31% of their mean size), and too low in 2. On the same structures the error was 0.26 eV (30%) in HSE06-D3(BJ), 0.28 eV (33%) in rev-vdW-DF2, 0.48 eV (56%) in RPBE. Of 5 differences over 0.3 eV between those cases, r²SCAN+rVV10 had the right sign in 3, and was off by 0.45 eV (55%) on average. One reference was measured in supercritical CO₂, and one is our slope through two measured rates. No barrier of a metal precursor, or on a nitride, was checked. As a rough test of energies, one molecule's ligand exchanges in r²SCAN+rVV10 released this share of a whole cycle's measured heat, which includes the film's condensation: 72% for Al₂O₃. These checks, and any counts of repeated searches, are from calculations in our DFT code, another code. On our DFT code's structures for 81 cases, VASP's barriers and energies differed from that code's by a mean 0.016 eV in r²SCAN+rVV10 (1.4% of their mean size), by 0.009 eV or less in HSE06-D3(BJ) and RPBE (under 1%), and by 0.031 eV in rev-vdW-DF2 (3%). In the 38 quickest of 64 cases that were repeated whole, r²SCAN+rVV10's values differed by a median 0.013 eV (1%). But three of those searches ended with another path or site, and had values up to fourfold, or 1.5 eV, apart. RPBE has no dispersion term, so can put a state that dispersion binds, as it does a large adsorbed molecule, far too high. The methods' agreement is therefore also counted without it."], "members": [{"member": "Si", "note": "Its own record lists a doubt.", "r²SCAN+rVV10": -1.71, "HSE06-D3(BJ)": -1.86, "rev-vdW-DF2": -1.45, "RPBE": 0.25}, {"member": "Ti", "note": "Its own record lists a doubt.", "r²SCAN+rVV10": -2.2, "HSE06-D3(BJ)": -2.42, "rev-vdW-DF2": -1.81, "RPBE": -0.05}, {"member": "Zr", "note": "Its own record lists a doubt.", "r²SCAN+rVV10": -2.88, "HSE06-D3(BJ)": -3.11, "rev-vdW-DF2": -2.49, "RPBE": -0.56}], "agreement": {"margin": 0.03, "all methods but RPBE": {"on_each_member's_sign": {"agree": 3, "disagree": 0}, "on_each_pair's_order": {"agree": 3, "disagree": 0}}, "all methods": {"on_each_member's_sign": {"agree": 2, "disagree": 1}, "on_each_pair's_order": {"agree": 3, "disagree": 0}}, "HSE06-D3(BJ) against r²SCAN+rVV10": {"on_each_member's_sign": {"agree": 3, "disagree": 0}, "on_each_pair's_order": {"agree": 3, "disagree": 0}, "mean_difference": -0.2, "mean_absolute_difference_as_percent_of_the_mean_size": 8.8, "mean_absolute_difference_in_changes_between_members_as_percent_of_their_mean_size": 6.8}, "rev-vdW-DF2 against r²SCAN+rVV10": {"on_each_member's_sign": {"agree": 3, "disagree": 0}, "on_each_pair's_order": {"agree": 3, "disagree": 0}, "mean_difference": 0.347, "mean_absolute_difference_as_percent_of_the_mean_size": 15.3, "mean_absolute_difference_in_changes_between_members_as_percent_of_their_mean_size": 11.1}, "RPBE against r²SCAN+rVV10": {"on_each_member's_sign": {"agree": 2, "disagree": 1}, "on_each_pair's_order": {"agree": 3, "disagree": 0}, "mean_difference": 2.14, "mean_absolute_difference_as_percent_of_the_mean_size": 94.7, "mean_absolute_difference_in_changes_between_members_as_percent_of_their_mean_size": 30.8}}}, {"quantity": "the reaction energy, in eV", "methods_and_checks": ["Plane-wave PAW DFT on slabs in VASP 6.6.1, with no zero-point terms. A learned potential proposed the structures, r²SCAN+rVV10 converged them, and any other method is a single point on those. This sort of step missed our check against measurements. Against 4 measured apparent activation energies, of silanes with silica's OH and of water with Al–CH₃, with zero-point terms added, r²SCAN+rVV10 was off by 0.27 eV on average (31% of their mean size), and too low in 2. On the same structures the error was 0.26 eV (30%) in HSE06-D3(BJ), 0.28 eV (33%) in rev-vdW-DF2, 0.48 eV (56%) in RPBE. Of 5 differences over 0.3 eV between those cases, r²SCAN+rVV10 had the right sign in 3, and was off by 0.45 eV (55%) on average. One reference was measured in supercritical CO₂, and one is our slope through two measured rates. No barrier of a metal precursor, or on a nitride, was checked. As a rough test of energies, one molecule's ligand exchanges in r²SCAN+rVV10 released this share of a whole cycle's measured heat, which includes the film's condensation: 72% for Al₂O₃. These checks, and any counts of repeated searches, are from calculations in our DFT code, another code. On our DFT code's structures for 81 cases, VASP's barriers and energies differed from that code's by a mean 0.016 eV in r²SCAN+rVV10 (1.4% of their mean size), by 0.009 eV or less in HSE06-D3(BJ) and RPBE (under 1%), and by 0.031 eV in rev-vdW-DF2 (3%). In the 38 quickest of 64 cases that were repeated whole, r²SCAN+rVV10's values differed by a median 0.013 eV (1%). But three of those searches ended with another path or site, and had values up to fourfold, or 1.5 eV, apart. RPBE has no dispersion term, so can put a state that dispersion binds, as it does a large adsorbed molecule, far too high. The methods' agreement is therefore also counted without it."], "members": [{"member": "Si", "note": "Its own record lists a doubt. In RPBE another of its products lies lower.", "r²SCAN+rVV10": -1.26, "HSE06-D3(BJ)": -1.46, "rev-vdW-DF2": -1.13, "RPBE": 0.13}, {"member": "Ti", "note": "Its own record lists a doubt.", "r²SCAN+rVV10": -1.6, "HSE06-D3(BJ)": -1.85, "rev-vdW-DF2": -1.34, "RPBE": -0.12}, {"member": "Zr", "note": "Its own record lists a doubt.", "r²SCAN+rVV10": -1.96, "HSE06-D3(BJ)": -2.21, "rev-vdW-DF2": -1.74, "RPBE": -0.5}], "agreement": {"margin": 0.03, "all methods but RPBE": {"on_each_member's_sign": {"agree": 3, "disagree": 0}, "on_each_pair's_order": {"agree": 3, "disagree": 0}}, "all methods": {"on_each_member's_sign": {"agree": 2, "disagree": 1}, "on_each_pair's_order": {"agree": 3, "disagree": 0}}, "HSE06-D3(BJ) against r²SCAN+rVV10": {"on_each_member's_sign": {"agree": 3, "disagree": 0}, "on_each_pair's_order": {"agree": 3, "disagree": 0}, "mean_difference": -0.233, "mean_absolute_difference_as_percent_of_the_mean_size": 14.5, "mean_absolute_difference_in_changes_between_members_as_percent_of_their_mean_size": 7.1}, "rev-vdW-DF2 against r²SCAN+rVV10": {"on_each_member's_sign": {"agree": 3, "disagree": 0}, "on_each_pair's_order": {"agree": 3, "disagree": 0}, "mean_difference": 0.203, "mean_absolute_difference_as_percent_of_the_mean_size": 12.7, "mean_absolute_difference_in_changes_between_members_as_percent_of_their_mean_size": 18.6}, "RPBE against r²SCAN+rVV10": {"on_each_member's_sign": {"agree": 2, "disagree": 1}, "on_each_pair's_order": {"agree": 3, "disagree": 0}, "mean_difference": 1.44, "mean_absolute_difference_as_percent_of_the_mean_size": 89.8, "mean_absolute_difference_in_changes_between_members_as_percent_of_their_mean_size": 12.9}}}]}